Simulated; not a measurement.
{"formula": "GdRh2Si2", "space_group": "I4/mmm", "property": "sound speeds, the Debye temperature, and rough estimates of the thermal conductivity", "method": {"name": "Christoffel's equation for sound, starting from the crystal as relaxed in optB88-vdW", "program": "VASP 6.6.1", "run_in": "optB88-vdW", "by_quantity": ["Debye temperature, longitudinal speed of sound, transverse speed of sound: optB88-vdW, from the elastic constants"], "in_general": "The elastic constants, from strained cells in the ground state's own method, give the speeds and the Debye temperature. Cahill's model gives the conductivity of a glass, and Slack's formula a rough one for the crystal, with no scattering calculated and the anharmonicity guessed from Poisson's ratio. In our test on 51 measured crystals, with r²SCAN's elastic constants, Slack's was typically off by a factor of 2.6, either way. The ground state's own program gives the stresses. Our own scripts fit the elastic constants to them, and apply the published formulas."}, "values": {"longitudinal_sound_speed_of_a_polycrystal_in_km/s": 5.63, "shear_sound_speed_of_a_polycrystal_in_km/s": 3.22, "Debye_mean_of_the_sound_speeds_in_km/s": 3.56, "highest_sound_speed_in_any_direction_in_km/s": 5.97, "lowest_sound_speed_in_any_direction_in_km/s": 2.81, "acoustic_impedance_of_a_polycrystal_in_MRayl": 46.9, "Debye_temperature_from_the_elastic_constants_in_K": 415, "least_lattice_thermal_conductivity_at_300_K_by_Cahill's_model_in_W/(m_K)": 0.91, "lattice_thermal_conductivity_at_300_K_by_Slack's_formula_in_W/(m_K)": null}, "structure": {"cell": {"a": 4.079, "c": 10.041}, "sites": [["Gd", "2a", 0, 0, 0], ["Rh", "4d", 0, 0.5, 0.25], ["Si", "4e", 0, 0, 0.3774]], "relaxed_in": "optB88-vdW", "starting_structure": "a calculated one from the Materials Project"}, "notes_on_the_results": {"notes": ["Sound, from the elastic constants by VASP's optB88-vdW: in a polycrystal 5.63 km/s lengthwise and 3.22 in shear, from a bulk modulus of 149 GPa, a shear modulus of 86.2 GPa and a density of 8.33 g/cm³. Its acoustic impedance is 46.9 MRayl.", "The three waves' speeds in km/s are 5.42, 3.76 and 3.27 along a; 5.40, 3.27 and 3.27 along c. Over all directions they range from 2.81 to 5.97.", "Debye temperature: 415 K, from a mean speed of 3.56 km/s, which is over the single crystal's directions and weights the slowest waves most.", "Cahill's model gives 0.91 W/(m K) at 300 K for the conductivity that its lattice would have as a glass, which is roughly the least that it could have.", "In optB88-vdW it is a metal, whose electrons carry and scatter heat, so Slack's estimate is left out."]}, "run_times": {"this_calculation": ["The learned potential PET-OMat, finite-difference Hessian to precondition DFT's relaxation, 5 runs (10 atoms): 10 s each on 4 vCPUs (AMD EPYC), summing to 50 s.", "VASP, optB88-vdW relaxation in a fixed cell for the elastic constants, 5 runs (10 atoms, 1,176 k-points, spin-polarised): from 13 min (2 steps) to 95 min (3 steps) on 16 vCPUs, summing to 4.3 h.", "Together these used 70 vCPU-hours."]}}